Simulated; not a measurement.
{"material": "amorphous Si₆₀Y₄₀ oxide", "nominal_atomic_percent": {"O": 64.29, "Si": 21.43, "Y": 14.29}, "how_its_cells_were_made": "The learned potential PET-MAD-S 1.6 cooled 6 melts of about 98 atoms (starting temperature 3900 to 4400 K) at 87 to 97 K/ps, with its pressure corrected to DFT's, to 45% of their starting temperature, and then to 300 K in a few ps. VASP, in r²SCAN+rVV10 without spin, then relaxed each glass's atoms and volume at 0 K. Springs kept the hot anions from pairing. So fast a quench leaves more disorder than a real glass has, and the composition may really crystallise or unmix.", "cell": "Number 6 of 6. One cell's values scatter about the glass's.", "atoms_in_the_cell": {"O": 63, "Si": 21, "Y": 14}, "structure": {"method": "A learned potential's quench, last relaxed in r²SCAN+rVV10 by our DFT code.", "cubic_cell_side_angstrom": 10.88, "positions_angstrom": {"O": [[3.68, 7.68, 9.52], [10.79, 4.74, 7.3], [10.1, 9.02, 0.32], [8.0, 10.03, 10.21], [7.7, 8.85, 1.66], [3.64, 1.87, 4.57], [4.42, 7.96, 5.82], [10.29, 1.24, 7.49], [0.85, 2.54, 2.68], [8.29, 7.39, 10.31], [10.44, 7.08, 5.11], [1.42, 0.51, 9.96], [6.8, 7.7, 8.03], [6.74, 2.33, 2.94], [4.85, 1.43, 6.87], [1.9, 7.21, 6.95], [3.92, 10.15, 4.82], [10.81, 4.68, 3.62], [5.05, 4.83, 4.56], [0.26, 8.47, 2.82], [0.54, 9.53, 5.19], [2.18, 0.16, 3.17], [1.8, 3.19, 9.78], [6.35, 0.42, 8.72], [6.15, 8.98, 3.89], [7.86, 3.95, 10.55], [3.05, 3.26, 6.88], [8.97, 6.32, 2.43], [6.46, 5.19, 1.58], [3.02, 5.8, 0.47], [6.11, 10.02, 6.31], [7.17, 6.24, 5.17], [1.23, 9.16, 8.48], [3.57, 5.28, 8.74], [4.78, 0.43, 2.64], [8.97, 9.07, 4.52], [4.09, 9.92, 7.87], [5.25, 9.74, 10.58], [1.37, 6.6, 9.51], [3.79, 1.42, 9.43], [7.07, 3.46, 5.42], [10.19, 4.73, 9.79], [10.0, 4.0, 1.28], [5.31, 3.62, 10.6], [1.84, 9.03, 0.88], [8.37, 5.72, 8.19], [10.74, 1.15, 4.24], [9.2, 9.59, 7.45], [5.7, 4.95, 7.09], [6.59, 0.91, 0.64], [9.76, 2.08, 10.21], [9.12, 3.01, 3.97], [0.7, 5.97, 1.63], [4.55, 6.72, 2.73], [2.58, 5.9, 3.98], [2.85, 1.98, 0.92], [3.67, 4.09, 2.45], [6.23, 5.88, 9.82], [10.32, 7.13, 8.11], [7.76, 0.89, 4.69], [0.04, 0.04, 1.81], [0.72, 3.25, 5.41], [2.2, 0.84, 6.6]], "Si": [[10.49, 8.5, 4.35], [0.37, 9.37, 1.43], [5.36, 10.86, 7.51], [9.42, 3.56, 10.68], [10.74, 3.01, 4.05], [5.24, 9.18, 5.18], [7.63, 2.46, 4.26], [2.94, 6.27, 9.83], [6.48, 4.7, 0.09], [4.03, 5.34, 3.43], [9.98, 5.52, 8.42], [7.43, 6.71, 9.13], [10.2, 5.36, 2.24], [3.38, 1.85, 6.19], [2.43, 1.75, 10.24], [3.65, 0.47, 3.74], [0.79, 0.93, 2.94], [1.01, 7.58, 8.27], [6.32, 4.9, 5.58], [8.47, 8.77, 0.27], [6.46, 10.75, 10.29]], "Y": [[4.73, 6.92, 7.68], [8.56, 7.8, 6.49], [1.03, 5.5, 5.46], [10.12, 0.04, 9.21], [6.95, 10.79, 2.74], [2.44, 7.22, 2.07], [4.63, 3.39, 8.48], [1.8, 3.99, 1.11], [3.19, 9.82, 9.92], [5.03, 2.47, 1.58], [6.93, 6.93, 2.89], [2.33, 9.48, 6.43], [9.53, 0.09, 5.82], [0.89, 2.73, 7.6]]}}, "density": {"method": "The volume that VASP's r²SCAN+rVV10 gave after the learned potential's quench.", "known_error": "It was 4% from the measured density (root mean square) in 45 oxide glasses and dense films.", "g_per_cm3": 3.66}, "thermal_conductivity": {"method": "Calculated by the harmonic theory of Allen and Feldman, in r²SCAN+rVV10 without spin, by our plane-wave PAW DFT code. That relaxed the cell's atoms again at its volume, to 0.003 eV/Å, and found its force constants by perturbation theory, at 500 eV and Γ. They were interpolated to 4×4×4 wavevectors, with the long-ranged forces of the Born charges. A mode's diffusivity sums its couplings to the others by the heat flux, and we gave that sum's delta function a Gaussian's standard deviation of 1.3 meV, which is four spacings of the lower half of the modes. The modes have Bose–Einstein statistics, and the structure is frozen at every temperature. Anharmonicity, the long free paths of sound waves, any electrons' heat and a film's interfaces are left out.", "known_error": "It usually reads low, and it failed its check on films. For about 55 bulk oxide glasses at room temperature, it gave a median 0.8 of the measured value, and 0.65 to 1.1 for eight in ten. About a quarter of those were measured as diffusivities, which we multiplied by our own heat capacities. For 19 oxide and nitride films the median was 0.8 too, but that range was 0.5 to 1.6, and it predicted the changes between one laboratory's films no better than assuming none. In–Zn and In–Ga–Zn oxides read 0.45 to 0.75, and no oxide of Hf or Zr could be checked. Other temperatures are nearly unchecked, and the cold values can be much lower still, as Si₃N₄'s was at 100 K.", "at_300_k_w_per_m_k": 0.734, "along_x_y_and_z_at_300_k_w_per_m_k": [0.74, 0.736, 0.726], "by_temperature_w_per_m_k": {"100 K": 0.393, "150 K": 0.529, "200 K": 0.62, "250 K": 0.685, "300 K": 0.734, "400 K": 0.8, "500 K": 0.842, "600 K": 0.868}}, "dielectric_response": {"method": "Perturbation theory in r²SCAN+rVV10 by our DFT code, on a shifted 2×2×2 mesh, with the ions' part from the harmonic modes at Γ. One soft mode can dominate that part in a cell.", "known_error": "These weren't themselves checked against measurements. In 356 oxide cells both constants were a median 2% above those of a method in VASP, whose static constant erred by about 25% against measured oxides. That one was 1.6 to 1.8 times too high for five of nine films with much La or Zr, and only 0.4 to 0.6 of the four highest measured constants, those of Nb₂O₅, SrTa₂O₆, LaLuO₃ and a bismuth borate.", "electronic_dielectric_constant": 2.93, "static_dielectric_constant": 9.05, "mean_born_charges_e": {"O": -1.89, "Si": 3.22, "Y": 3.68}}, "run_times": ["r²SCAN+rVV10 relaxation, perturbation theory with a field and Allen–Feldman sums in our DFT code (98 atoms): 429 s on 16 vCPUs (AMD EPYC)."]}